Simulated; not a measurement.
{"formula": "Li2CO3", "space_group": "C2/c", "property": "Seebeck coefficient against doping and temperature", "of": {"carriers": "holes"}, "method": {"name": "Boltzmann equation at a constant relaxation time, on HSE06's bands with spin–orbit coupling, as our own script fitted them to its levels and r²SCAN's", "program": "The DFT code and BoltzTraP2 26.3.1", "known_error": "In our only tests with gaps over 1 eV in r²SCAN, on three oxides and TiCoSb, whose gaps reach 2.2 eV, it fell short of all 14 measured coefficients, typically by a third."}, "notes": ["BoltzTraP2 interpolated the bands from 356 k-points that symmetry leaves distinct, and misses further points near the edges by about 1 meV.", "Each mass is that of one parabolic band with as many holes and the same conductivity or Seebeck coefficient.", "The values without an axis are for grains of all orientations side by side. In so low a symmetry the axes are the conductivity's principal ones, which are found anew at each doping and temperature.", "While one sign of carrier conducts, the coefficient depends on how the relaxation time changes with energy, and not on its length. The second set of values has scattering in proportion to the density of states, which in doped crystals missed measurements by more, nearly always falling short, and sometimes had the wrong sign.", "Doping only moves the Fermi level in the static crystal's bands, which is crude at 10²¹ per cm³. Phonon drag and polarons are left out, and whether the crystal can be so doped or so heated isn't calculated.", "The remaining notes are on the crystal's structure and ground state.", "The gap in r²SCAN is typically 20 to 30% too narrow, by our tests."], "caution": "Some of these results are doubtful; see the notes after them.", "structure": {"cell": {"a": 8.313, "b": 4.971, "c": 6.127, "beta": 114.12}, "sites": [["Li", "8f", 0.1971, 0.0523, 0.3368], ["C", "4e", 0, 0.5659, 0.25], ["O", "4e", 0, 0.8219, 0.25], ["O", "8f", 0.1467, 0.4352, 0.3135]], "relaxed_in": "r²SCAN", "starting_structure": "a measured one from the Crystallography Open Database"}, "values": {"net_doping_per_cm3": [1e+18, 1e+19, 1e+20, 1e+21], "seebeck_coefficient_microvolt_per_K": {"300 K": [821, 623, 424, 226], "600 K": [862, 663, 464, 265], "900 K": [878, 680, 482, 281]}, "seebeck_coefficient_with_scattering_by_density_of_states_microvolt_per_K": {"300 K": [803, 605, 408, 216], "600 K": [859, 660, 462, 263], "900 K": [879, 681, 482, 283]}, "seebeck_coefficient_by_axis_microvolt_per_K": {"best conducting": {"300 K": [823, 625, 426, 228], "600 K": [861, 663, 464, 264], "900 K": [877, 678, 480, 279]}, "second": {"300 K": [806, 608, 409, 212], "600 K": [854, 655, 457, 258], "900 K": [878, 679, 481, 282]}, "third": {"300 K": [825, 627, 429, 232], "600 K": [879, 681, 483, 284], "900 K": [902, 704, 506, 306]}}, "conductivity_over_relaxation_time_1e18_per_ohm_m_s": {"300 K": [0.0041, 0.041, 0.41, 4.0], "600 K": [0.0034, 0.033, 0.33, 3.3], "900 K": [0.0027, 0.027, 0.27, 2.6]}, "conductivity_over_relaxation_time_by_axis_1e18_per_ohm_m_s": {"best conducting": {"300 K": [0.01, 0.1, 1.0, 10], "600 K": [0.0083, 0.083, 0.83, 8.1], "900 K": [0.0067, 0.067, 0.67, 6.5]}, "second": {"300 K": [0.0015, 0.015, 0.15, 1.4], "600 K": [0.0011, 0.011, 0.11, 1.1], "900 K": [0.0009, 0.009, 0.089, 0.87]}, "third": {"300 K": [0.00071, 0.0071, 0.071, 0.69], "600 K": [0.00062, 0.0062, 0.062, 0.61], "900 K": [0.00056, 0.0056, 0.056, 0.55]}}, "fermi_level_below_the_valence_band_top_eV": {"300 K": [-0.19, -0.13, -0.07, -0.01], "600 K": [-0.43, -0.31, -0.19, -0.06], "900 K": [-0.68, -0.5, -0.32, -0.13]}, "conductivity_mass_in_electron_masses": {"300 K": [6.8, 6.8, 6.8, 7.0], "600 K": [8.4, 8.4, 8.4, 8.6], "900 K": [10, 10, 10, 11]}, "seebeck_mass_in_electron_masses": {"300 K": [13, 13, 13, 12], "600 K": [8.6, 8.6, 8.6, 8.2], "900 K": [6.6, 6.6, 6.5, 6.3]}, "highest_power_factor_over_relaxation_time_1e10_W_per_m_K2_s": {"300 K": 21, "600 K": 23, "900 K": 21}, "doping_at_that_power_factor_per_cm3": {"300 K": 1e+21, "600 K": 1e+21, "900 K": 1e+21}, "seebeck_coefficient_at_that_power_factor_microvolt_per_K": {"300 K": 226, "600 K": 265, "900 K": 281}, "gap_of_these_bands_eV": 7.2}, "ground_state": {"method": "r²SCAN", "program": "dft", "energy_above_hull_meV_per_atom": 0, "magnetic_order": "none"}, "notes_on_the_results": {"notes": ["The holes are so heavy that they may hop rather than move in bands, which the calculation assumes.", "The bands are r²SCAN's, corrected by a fit to HSE06's own levels at 65 k-points. Near the edges the fit misses a point that is left out of it by about 1 meV, on average.", "The bands have a gap of 7.20 eV, against a gap of 5.84 eV in r²SCAN with spin–orbit coupling.", "Within 0.3 eV of their top, the valence bands have maxima at a point near k = (0.01, 0.68, −0.01) (2 valleys). Here k is in the reciprocal axes of the conventional cell. Valleys with a barrier of under 15 meV between them count as one.", "The highest power factor is sought among the dopings of 10¹⁷ to 10²¹ per cm³ that give the coefficient the carriers' own sign, and leave the Fermi level within 0.5 eV of the gap. At 300, 600 and 900 K it is still rising at one of those limits.", "The remaining notes are on the crystal's structure and ground state.", "Learned potentials relaxed some other structures of this formula and put them higher, and DFT didn't calculate them, so one may still be lower."]}, "run_times": {"this_property": ["r²SCAN+SOC single point with band energies, 5 runs (12 atoms, 72 k-points): from 6 s (bands at 17 k-points) to 14 s (bands at 150 k-points) on 16 vCPUs (AMD EPYC), summing to 54 s.", "Gaussian-process model of a hybrid's correction to the bands, 3 runs: 2 s each on 4 vCPUs (Intel Xeon), summing to 6 s.", "HSE06+SOC single point with band energies, 2 runs (12 atoms, 48 k-points, light settings): 32 s (bands at 20 k-points) and 34 s (bands at 28 k-points) on 16 vCPUs (AMD EPYC).", "BoltzTraP2, band interpolation and Boltzmann transport (12 atoms, 7 bands, 356 irreducible k-points): 8 s on 4 vCPUs (Intel Xeon).", "BoltzTraP2, band interpolation and search for valleys (12 atoms, 7 bands, 356 irreducible k-points): 2 s on 4 vCPUs (Intel Xeon).", "Together these used 33 vCPU-minutes."]}}